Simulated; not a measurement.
{"formula": "YMnAl11", "space_group": "C2/m", "property": "altermagnetism and spin splitting", "method": {"name": "r²SCAN", "program": "dft", "known_error": "Its classing of a given order agreed with a second analysis for all 137 antiferromagnets in our tests, so it is as sure as the calculated order and structure."}, "notes": ["The remaining notes are on the crystal's structure and ground state.", "r²SCAN can give a metal moments that are too large, or that the real one lacks, and can choose the wrong order."], "values": {"is_altermagnet": false, "largest_spin_moment_within_a_sphere_μB": 2.55}, "structure": {"cell": {"a": 5.184, "b": 12.727, "c": 7.026, "beta": 111.04}, "sites": [["Y", "2a", 0, 0, 0], ["Mn", "2d", 0, 0.5, 0.5], ["Al", "2c", 0, 0, 0.5], ["Al", "4e", 0.25, 0.25, 0], ["Al", "8j", 0.1052, 0.3922, 0.2242], ["Al", "8j", 0.1916, 0.1732, 0.3599]], "relaxed_in": "r²SCAN", "starting_structure": "a calculated one from the Alexandria database"}, "ground_state": {"method": "r²SCAN", "program": "dft", "energy_above_hull_meV_per_atom": 37, "magnetic_order": "antiferromagnetic"}, "notes_on_the_results": {"notes": ["In the calculated order, spins are parallel out to 5.18 Å, and opposed in all of the Mn–Mn pairs at 6.87 Å and in all at 7.03 Å. The real crystal's pattern can be another.", "It isn't an altermagnet, since a translation takes one spin's atoms to the other's, which makes the two spins' bands the same at every k-point. None of the orders that were searched is one."]}}